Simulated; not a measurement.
{"formula": "CuV2Se4", "space_group": "Pm", "property": "orbital make-up of the electronic states", "method": {"name": "r²SCAN, with Löwdin's projections of the states", "program": "our DFT code", "known_error": "In our tests on 61 crystals, our DFT code and VASP agreed within 0.05 eV on a centre and 1 point on a share nine times in ten, but another choice of orbitals often changes a share by 10 to 60% of itself, and typically moves a centre by 0.1 eV, or by 0.3 for an early metal's d and 0.7 for a metal's p."}, "notes": ["Our DFT code projects the states on free atoms' orbitals, made orthogonal by Löwdin's method, and our own script averages over energy, so counts and shares are approximate.", "A shell's centre is the mean energy of the middle 80% of its filled states, over all its element's atoms, and its marks are the means around their 10% and 90% points. Its count includes its share of the bonds, so a formally empty shell has one too.", "Energies are from the Fermi level, and states are counted down to −12 eV, or −17 for V 3d and Se 4p. A shell may have gaps between its marks, so its centre is a mean and needn't be a level. Weight in a distant band can pull a mark far out, and the centre too.", "Densities of states are of both spins, and are converged to about 5%, except beside narrow peaks and in dips. Those at the Fermi level are averaged over about 0.1 eV, so beside a steep edge they take in its tail.", "The rest of the states lies in shells that aren't named, such as most elements' outer s, or in no orbital, as between the atoms. Most metals' empty p shells aren't projected on, so their neighbours' counts and shares take in part of that weight.", "These states are calculated without spin–orbit coupling, which would split Se 4p.", "The remaining notes are on the crystal's structure and ground state.", "Without a U, r²SCAN can turn an insulating sulfide or selenide with moments into a metal, as r²SCAN did GaV₄S₈ in our tests, though most such metals had no gap in HSE06 either.", "r²SCAN can give a metal moments that are too large, or that the real one lacks, and can choose the wrong order."], "structure": {"cell": {"a": 6.207, "b": 3.638, "c": 6.564, "beta": 107.48}, "sites": [["Cu", "1a", 0, 0, 0], ["V", "1a", 0.1895, 0, 0.4292], ["V", "1b", 0.6129, 0.5, 0.416], ["Se", "1a", 0.4081, 0, 0.1689], ["Se", "1a", 0.8851, 0, 0.6273], ["Se", "1b", 0.3989, 0.5, 0.6697], ["Se", "1b", 0.9069, 0.5, 0.1994]], "relaxed_in": "r²SCAN", "starting_structure": "a calculated one, made by putting other elements into a structure from the Materials Project or the Crystallography Open Database and relaxing it with the learned potential PET-OMat"}, "values": {"filled_shells": {"Cu 3d": {"electrons_per_atom": 9.7, "centre_eV": -2.42, "lower_mark_eV": -3.9, "upper_mark_eV": -1.2}, "V 3d": {"electrons_per_atom": 3.7, "centre_eV": -1.91, "lower_mark_eV": -5.0, "upper_mark_eV": -0.3}, "Se 4p": {"electrons_per_atom": 4.6, "centre_eV": -3.19, "lower_mark_eV": -5.2, "upper_mark_eV": -1.1}}, "states_at_the_fermi_level_per_eV_per_atom": 0.45, "mean_states_per_eV_per_atom_in_ranges_from_the_fermi_level": {"−1.5 to 0 eV": 0.76, "−0.3 to 0 eV": 0.57, "0 to 0.3 eV": 0.4, "0 to 1.5 eV": 0.4}, "shares_at_the_fermi_level_percent": {"V 3d": 61, "Se 4p": 28, "Cu 3d": 8, "the rest": 3}, "states_at_the_fermi_level_per_eV_per_atom_of_its_element": {"Cu 3d": 0.26, "V 3d": 0.96, "Se 4p": 0.22}}, "ground_state": {"method": "r²SCAN", "program": "our DFT code", "energy_above_hull_meV_per_atom": 50, "magnetic_order": "ferromagnetic"}, "notes_on_the_results": {"notes": ["Within 1.5 eV of the Fermi level the density of states, per eV and atom and averaged over about 0.1 eV, is highest (1.01) at −0.70 eV. Within 1.5 eV of the Fermi level it is lowest (0.022) at +0.50 eV."]}, "run_times": {"this_property": ["Our DFT code, r²SCAN single point with density of states (7 atoms, 360 k-points, 2,178-point k-mesh for the density of states, spin-polarised): 2.1 min on 16 vCPUs (AMD EPYC)."]}}